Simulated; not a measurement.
{"formula": "Pd8AsS2", "space_group": "C2/m", "property": "Bader charges", "method": {"name": "r²SCAN, with Bader's analysis of the density", "program": "our DFT code", "known_error": "In our tests on over 100 crystals, our DFT code's and VASP's mean charges of an element differed by 0.01 e in the median, and by about 0.3 e at most, in perchlorates, where our DFT code's match a calculation with all the electrons."}, "notes": ["Sites are numbered by element in the order of the structure's list, and are given only where an element's atoms differ by 0.05 e or more.", "A Bader charge is not an oxidation state: in a salt it's usually smaller, and in an alloy it also counts how the atoms share the space.", "Our own script averages the atoms' charges, and gives any maximum of the density on a bond between two like atoms of a non-metal or metalloid to those atoms.", "Electrons between the atoms, as in an electride, count as an atom's unless the density has a maximum there."], "structure": {"cell": {"a": 14.327, "b": 4.17, "c": 6.186, "beta": 114.98}, "sites": [["Pd", "4i", 0.089, 0, 0.4615], ["Pd", "4i", 0.1825, 0, 0.9955], ["Pd", "4i", 0.3122, 0, 0.6804], ["Pd", "4i", 0.4608, 0, 0.1763], ["As", "2a", 0, 0, 0], ["S", "4i", 0.3364, 0, 0.3349]], "relaxed_in": "r²SCAN", "starting_structure": "a calculated one from the Alexandria database"}, "values": {"mean_charges_e": {"Pd": 0.07, "As": 0.2, "S": -0.36}, "charges_of_unlike_sites_e": {"Pd1": 0.06, "Pd2": 0.08, "Pd3": 0.11, "Pd4": 0.02}, "mean_basin_volumes_Å3": {"Pd": 15.6, "As": 14.5, "S": 14.2}}, "ground_state": {"method": "r²SCAN", "program": "our DFT code", "energy_above_hull_meV_per_atom": 110, "magnetic_order": "none"}, "run_times": {"this_property": ["Our DFT code, r²SCAN single point with Bader charges (11 atoms, 512 k-points): 29 s on 16 vCPUs (Intel Xeon)."]}}